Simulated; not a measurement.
{"formula": "SnGe3O8", "space_group": "Immm", "property": "point defect", "of": {"defect": "O vacancy", "site": ["O", "4j", 0.5, 0, 0.3107]}, "method": {"name": "HSE06 supercell at one k-point, with the atoms relaxed from where r²SCAN left them after a search in PBEsol, and corrected for its size, with r²SCAN's changes of energy in a larger supercell of 252 atoms", "program": "VASP 6.6.1, with our DFT code for the band gap and the permittivities, and pydefect 0.10.1 for the correction", "known_error": "Seven anion vacancies' levels were 0.5 eV from measured ones on average; those tests had no larger supercell and no relaxation in the hybrid."}, "notes": ["An element's sites are numbered in the order in which the structure lists them.", "The remaining notes are on the crystal's structure and ground state.", "The gap of an oxide of Zn, Cd, In or tetravalent Sn in r²SCAN is often half the real one."], "caution": "Some of these results are doubtful; see the notes after them.", "values": {"host_band_gap_eV": 3.3, "stable_charges": null, "transition_levels": [{"charges": "+2/0", "above_valence_band_eV": null, "below_conduction_band_eV": null}]}, "structure": {"cell": {"a": 5.914, "b": 6.322, "c": 6.424}, "sites": [["Sn", "2a", 0, 0, 0], ["Ge", "2b", 0, 0.5, 0.5], ["Ge", "4f", 0.2527, 0.5, 0], ["O", "4i", 0, 0, 0.3144], ["O", "4j", 0.5, 0, 0.3107], ["O", "8n", 0.2667, 0.1998, 0]], "relaxed_in": "r²SCAN", "starting_structure": "an ordered model of a disordered alloy, made by putting other elements into a structure from the Materials Project or the Crystallography Open Database and relaxing it with the learned potential PET-OMat"}, "ground_state": {"method": "r²SCAN", "program": "our DFT code", "energy_above_hull_meV_per_atom": 42, "magnetic_order": "none"}, "notes_on_the_results": {"notes": ["Charges from +2 to −2 were calculated, in a supercell of 96 atoms whose images lie 10.8 Å apart. There, at one mean-value k-point, away from Γ, VASP relaxed 25 defect structures with PBEsol, and then, with r²SCAN, the best at each charge that the defect held. A relaxation stops, often at its first step in the second functional, once it is predicted to gain under 4 meV more in the first or 8 meV in the second, and that gain is counted. One that runs out of steps may have up to 50 meV left. The size correction (after Kumagai and Oba) uses a static permittivity of 10.8 to 19.6 by axis. Each of three sites of O had its own search through the charges. The numbers here are for the site O2, on which the defect costs least in r²SCAN, to within 0.1 eV, in mid-gap.", "VASP then relaxed the perfect cell and six of the defect's structures in HSE06, on the same lattice. The perfect cell's atoms hardly moved. The valence-band top is the perfect cell's highest level, moved by r²SCAN's step from its k-point to the true top. The gap of 3.30 eV is HSE06's by our DFT code on r²SCAN's structure, plus the 0.02 eV by which relaxing widened it at the cell's k-point. These values leave out spin–orbit coupling, which hardly changes the ground state's gap.", "With r²SCAN, VASP also relaxed the states that are stable or nearly so in a larger supercell, of 252 atoms whose images lie 14.1 Å apart, and corrected them likewise. That changed their energies by −0.14 eV at +2, −0.06 eV at +1 and −0.09 eV at 0. HSE06 wasn't run in that cell, and its energies at those charges are given the same changes.", "As the Fermi level rises through the gap, the defect's charge seems to go from +2 to 0. (+2/0) isn't settled: at a charge of +1, the study in r²SCAN, with self-interaction taken out, traps its electron, and the hybrid binds it less than that study does, and by under 0.6 eV if at all, starting from a structure from that study. Whatever that state's energy, the charges +2 and 0 cross 3.03 eV above the valence-band top and 0.27 eV below the conduction-band bottom. The charge of 0 may not be stable at all, since the state at a charge of +1 may lie lower. No negative state was found to be stable in the gap.", "Counting from the valence-band top, the study from r²SCAN's energies, in HSE06's gap of 3.28 eV on r²SCAN's structure, has (+2/+1) at 2.82 eV; (+1/0) unsettled at 2.96 eV. That study's energy at a charge of +1 isn't plain r²SCAN's, whose self-interaction tends to spread a carrier. The trapped electron's energy is taken from its orbital, as calculated in the same structure without that carrier. Not all of that study's levels are settled.", "At a charge of +2, its 3 nearest Ge (at first 1.93 to 2.00 Å away) move about 0.25 Å outwards. At a charge of 0, its 3 nearest Ge (at first 1.93 to 2.00 Å away) move by up to 0.3 Å outwards and 0.1 Å inwards.", "The defect's own relaxation in HSE06 gained 0.05 eV at +2, 0.01 eV at 0 and 0.05 eV at −1. With self-interaction taken out, the study in r²SCAN traps an electron 0.45 eV from the conduction-band bottom, at a charge of +1. Methods can differ by half an eV or more on such a carrier, even on one structure.", "The levels on the other sites are only for information, and are from r²SCAN's energies in the first supercell, counted from HSE06's valence-band top. On O1 it costs 0.45 eV more in mid-gap, and has (+2/+1) at 2.32 eV; (+1/0) unsettled at 2.54 eV. On O3 it costs 0.95 eV more in mid-gap, and has (+2/+1) at 2.13 eV; (+1/0) at 2.15 eV. Another site is within 0.1 eV of the cheapest somewhere in the gap, and its deepest level may differ from the reported site's by over 0.25 eV, so the real crystal may have both sites' levels.", "These further numbers aren't settled. A state at a charge of +1 isn't counted, since a carrier is bound less than in r²SCAN with its self-interaction taken out. A state at a charge of −2 isn't counted, since a carrier is held only weakly or loosely, and a distortion that wasn't calculated might trap it. If they are counted, then by HSE06's own states, at +2, +1, 0, −1 and −2, (+2/+1) lies 0.03 eV inside the conduction band, and the uncounted state at a charge of −2 misses being stable by 2.01 eV.", "HSE06 often makes so wide a gap too narrow, by a few tenths of an eV or, in the widest, by over 2 eV, so levels may lie further from one edge or both than is given, and one just inside the true gap may be missed."]}, "run_times": {"this_property": ["Our DFT code, r²SCAN single point (12 atoms, 72 k-points): 5 s on 4 vCPUs (Intel Xeon 6975P-C).", "Our DFT code, HSE06 single point (12 atoms, 108 k-points): 17 s on 16 vCPUs (AMD EPYC).", "Our DFT code, r²SCAN single point with band energies (12 atoms, 192 k-points, bands at 4 k-points): 6 s on 4 vCPUs (AMD EPYC 9R45).", "Our DFT code, r²SCAN DFPT Γ-point phonons, permittivity and Born charges with their ground state (12 atoms, 5×5×5 k-mesh, further k-points of its own for the field's response): 95 s on 4 vCPUs (Intel Xeon 6975P-C).", "pydefect, finite-size charge corrections, 40 runs: 2 to 5 s each on 4 vCPUs (AMD EPYC), summing to 94 s.", "Its runs, timed or not, include those on the perfect crystal, and the semilocal search for the defect's structures."]}}